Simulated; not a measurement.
{"formula": "C4H4ON2S", "space_group": "P-1", "property": "spin–orbit splittings at the band edges", "method": {"name": "r²SCAN with spin–orbit coupling", "program": "dft", "known_error": "In our tests on 11 semiconductors with no atom heavier than tellurium, r²SCAN's split-off energies were typically 5% under the measured ones (in Carrier and Wei, arXiv:cond-mat/0403409), while its gaps are usually too narrow, and its spin splittings have had only one test against measurement (Sakano et al., arXiv:1205.3005)."}, "notes": ["The bands, and so the gap, were made self-consistent with spin–orbit coupling, with no atom moved.", "The crystal has an inversion, which with time reversal keeps every level twofold, so no band's spins are split.", "Coordinates of k are in the reciprocal axes of the conventional cell.", "The remaining notes are on the crystal's structure and ground state.", "In a crystal of molecules, the gap in r²SCAN+rVV10 was typically 35 to 45% narrower than by G₀W₀ in our tests."], "values": {"r²SCAN_gap_without_the_coupling_eV": 3.19, "r²SCAN_gap_with_the_coupling_eV": 3.19, "valence_top_at": "near k = (0.48, 0.17, 0.31)", "conduction_bottom_at": "zone-boundary point k = (0.5, −0.5, 0)", "valence_spin_splitting_meV": 0, "valence_spin_splitting_coefficient_α_eV_Å": 0, "conduction_spin_splitting_meV": 0, "conduction_spin_splitting_coefficient_α_eV_Å": 0}, "structure": {"cell": {"a": 4.211, "b": 5.929, "c": 10.444, "alpha": 105.77, "beta": 94.18, "gamma": 92.48}, "sites": [["C", "2i", 0.0635, 0.3559, 0.1992], ["C", "2i", 0.1354, 0.6779, 0.3974], ["C", "2i", 0.2102, 0.4484, 0.3231], ["C", "2i", 0.2173, 0.3011, 0.7947], ["H", "2i", 0.1015, 0.1822, 0.1376], ["H", "2i", 0.1427, 0.0471, 0.6149], ["H", "2i", 0.2631, 0.6014, 0.9494], ["H", "2i", 0.3781, 0.3529, 0.3682], ["O", "2i", 0.2478, 0.781, 0.5121], ["N", "2i", 0.0832, 0.2122, 0.6684], ["N", "2i", 0.1435, 0.5213, 0.8575], ["S", "2i", 0.4551, 0.1468, 0.8708]], "relaxed_in": "r²SCAN+rVV10", "starting_structure": "a measured one from the Crystallography Open Database"}, "ground_state": {"method": "r²SCAN+rVV10", "program": "dft", "energy_above_hull_meV_per_atom": 139, "magnetic_order": "none"}, "notes_on_the_results": {"notes": ["Without the coupling, neither edge is a threefold level that lies clear of the other bands, so no split-off energy is given.", "The remaining notes are on the crystal's structure and ground state.", "Another structure of this formula, a measured one (COD 4506048) in space group P2_1/c, made of separate C₄H₄ON₂S molecules whose atoms are bonded differently, lies 7 meV per atom below the crystal."]}, "run_times": {"this_property": ["r²SCAN single point (24 atoms, 40 k-points): 12 s on 4 vCPUs (AMD EPYC).", "r²SCAN single point (24 atoms, 180 k-points): 10 s on 16 vCPUs (AMD EPYC).", "r²SCAN single point with band energies, 3 runs (24 atoms, 40 k-points): from 5 s (bands at 45 k-points) to 9 s (bands at 153 k-points) on 16 vCPUs (AMD EPYC), summing to 22 s.", "r²SCAN+SOC single point with band energies (24 atoms, 40 k-points, with a search for the band edges over many further k-points): 13 s on 16 vCPUs (AMD EPYC).", "Together these used 13 vCPU-minutes."]}}